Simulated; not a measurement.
{"material": "amorphous SiO₂/largely crystalline HfO₂ with an oxide layer of 75% B and 25% Ag", "family": "dipole layers between amorphous silica and largely crystalline hafnia", "design": {"dopant": "Ag", "codopant": "B", "share": 75}, "added_cations_1e14_per_cm2": {"Ag": 1.81, "B": 5.44}, "method": "Learned potentials made this structure. NEP89 quenched the two films, and PET-MAD relaxed them, and then, with every mass set to 25 u, melted the middle of the stack at 5000 K, held it at 3200 K for 4.5 ps, cooled it to 1400 K in 9 ps and then to 100 K, and relaxed it. r²SCAN at 500 eV (PAW, Γ point, dipole correction) then relaxed it for up to 12 steps, towards 0.12 eV/Å. Atoms tagged 0 stayed where the potentials put them, and those tagged 2 moved as one body. The undoped stacks' and crystalline oxides' values were calculated beforehand in the DFT code, with the same PAW files. A threshold shift is the vacuum step of a blank, which is the same stack with a layer of HfO₂, less this stack's.", "check_against_measurements": "This method missed its check: for six elements, differences between mean shifts were 0.32 V off, where 0.25 was allowed and predicting no change gives 0.44. That supports a large change's direction, and not its size. The other quantities are unchecked. No measured shift was compared for Ag. No measured shift was compared for B.", "limits": "There is no silicon channel, gate metal or fixed charge, and the layer was put at the interface by hand. The potentials have no explicit long-range electrostatics. PET-MAD's energies favour large dipoles more than r²SCAN's do, so it probably exaggerates differences between layers. The slab's free faces can set its gap. The melt's height is fixed by an assumed volume for each oxide, which the added thickness mostly repeats.", "note": "This is one small glass. Its step scatters from glass to glass by 0.6 to 1.2 V, depending on the layer, so only the mean of many is a prediction. A state's shares are as the DFT code divides it among the atoms, and another division would give other shares.", "zero_of_the_shifts": "The blank only adds HfO₂ to HfO₂, which should shift nothing, yet its vacuum step lies 0.26 ± 0.05 V from that of the stack with no layer, for an unknown cause. So the zero of these shifts is unsure by about that much, and those from the blank were mostly more negative than the measured ones.", "threshold_shift_of_all_cells_V": {"mean": -0.613, "standard_error": 0.095, "cells": 127, "mean_from_the_stack_with_no_layer": -0.352}, "r2SCAN": {"vacuum_step_hafnia_less_silica_eV": -1.229, "slab_gap_eV": 3.522, "highest_filled_state_shares": {"O": 0.37, "Si": 0.0, "Hf": 0.02, "B": 0.01, "Ag": 0.6}, "lowest_empty_state_shares": {"O": 0.45, "Si": 0.0, "Hf": 0.18, "B": 0.01, "Ag": 0.36}, "threshold_shift_V": -0.596, "largest_force_left_eV_per_angstrom": 0.068, "dopants": {"Ag": {"effective_coordination_number": 3.94, "oxygen_bond_angstrom": 2.447, "share_of_its_oxygens_on_Si": 0.12, "share_of_its_oxygens_on_Hf": 1.0}, "B": {"effective_coordination_number": 2.98, "oxygen_bond_angstrom": 1.373, "share_of_its_oxygens_on_Si": 0.31, "share_of_its_oxygens_on_Hf": 0.56}}, "Si_O_Si_bridges": 45, "oxygens_on_one_Si": 6, "O_O_bonds": 0}, "structure_from_the_learned_potentials": {"cell_angstrom": [10.5, 10.5, 29.0], "elements": "O Si O O O O O O Si Si O O O Si O O O Si O O Si O O O Si Si O Si Si Si Si O O O O O O Si Si O Si O Si O O O O O Si Si O O O Si O O O Si O O Si O Si O O Si Si O O O O O Hf O O O Hf O O O O O O O O O Hf O Hf O O O O O O O Hf O O O O O Hf O Hf O O O Hf O Hf Hf Hf O O O Hf O Hf Hf O O O Hf Hf O Hf O Hf O O Hf O O O Hf O Hf Hf Hf O Hf O O B B O O Ag B O O O O O B O O O B Ag B", "tags": "110000110001111101010001101100011000100010010101110001001001010101101000212111222211222212122122111221111212222212121111211221222122111112122111111111111111111111", "positions_angstrom": [[9.793, 4.105, 12.303], [0.703, 1.245, 9.558], [7.84, 9.416, 5.899], [8.157, 5.403, 7.688], [1.144, 0.239, 6.146], [3.814, 4.537, 5.886], [7.276, 8.502, 10.148], [6.892, 0.748, 9.854], [5.002, 1.686, 6.421], [2.759, 5.348, 6.849], [5.724, 2.92, 5.676], [5.526, 0.855, 12.208], [4.914, 9.543, 10.529], [4.613, 10.059, 12.051], [7.154, 4.652, 11.835], [6.034, 6.837, 12.441], [7.448, 3.324, 9.197], [8.714, 5.085, 11.566], [1.737, 1.59, 8.268], [3.113, 10.461, 12.422], [8.158, 5.497, 6.061], [0.932, 2.723, 5.948], [3.029, 6.828, 6.268], [9.196, 5.045, 10.024], [8.453, 8.158, 11.233], [9.995, 9.21, 8.951], [9.796, 8.65, 10.47], [0.635, 3.28, 11.823], [6.322, 9.556, 6.465], [4.019, 7.942, 6.883], [8.679, 4.283, 8.739], [5.486, 5.756, 10.132], [8.798, 6.683, 11.855], [1.177, 5.092, 6.748], [6.14, 9.698, 8.083], [0.122, 8.522, 5.903], [0.999, 1.995, 12.773], [4.744, 5.787, 8.745], [5.435, 4.437, 6.13], [9.903, 0.354, 9.001], [5.722, 5.47, 11.696], [5.652, 0.36, 5.805], [0.051, 3.935, 6.526], [4.258, 4.927, 12.175], [9.838, 3.474, 7.92], [5.482, 2.829, 10.592], [8.956, 8.503, 7.939], [1.222, 0.317, 10.839], [1.578, 0.492, 12.452], [6.31, 2.183, 9.331], [4.578, 7.365, 8.32], [5.369, 8.294, 6.051], [9.338, 4.465, 5.572], [6.504, 8.145, 13.232], [8.583, 6.984, 5.661], [2.973, 9.179, 6.792], [0.383, 2.667, 10.317], [1.333, 9.26, 6.75], [5.412, 1.902, 7.967], [3.517, 2.692, 12.135], [9.041, 8.372, 6.317], [5.177, 9.07, 13.195], [1.845, 1.586, 6.648], [7.836, 8.861, 12.579], [5.596, 4.886, 7.692], [5.126, 2.386, 12.121], [6.308, 9.724, 9.672], [3.397, 1.702, 6.239], [1.054, 10.144, 13.773], [3.217, 5.222, 8.432], [0.969, 8.95, 8.306], [6.674, 5.241, 5.431], [6.48, 7.811, 23.142], [9.414, 2.45, 19.843], [10.436, 6.072, 23.516], [3.889, 9.631, 19.864], [7.984, 9.819, 18.285], [6.865, 4.054, 18.438], [2.378, 9.569, 23.563], [5.182, 9.56, 23.512], [2.696, 4.313, 21.739], [10.477, 4.324, 21.552], [7.081, 1.205, 18.973], [3.943, 7.447, 15.258], [2.378, 6.063, 23.557], [7.952, 0.814, 21.751], [6.478, 0.812, 23.139], [7.624, 9.565, 23.569], [5.105, 4.458, 19.434], [10.483, 0.816, 21.556], [5.788, 1.028, 14.981], [10.428, 2.576, 23.506], [2.702, 0.814, 21.748], [8.327, 5.807, 16.258], [5.233, 7.806, 21.554], [7.955, 7.818, 21.758], [5.26, 0.72, 19.487], [6.401, 6.166, 19.725], [1.153, 9.502, 19.206], [5.226, 4.31, 21.546], [2.372, 2.568, 23.558], [4.229, 0.829, 17.712], [8.288, 2.59, 18.093], [9.259, 9.652, 19.935], [7.857, 5.985, 18.316], [10.485, 7.83, 21.563], [1.822, 1.418, 18.449], [7.949, 4.32, 21.746], [3.816, 6.063, 22.029], [7.619, 2.565, 23.557], [9.067, 6.068, 22.042], [1.228, 4.317, 23.136], [0.14, 0.847, 19.438], [5.231, 0.807, 21.551], [6.192, 7.213, 17.54], [5.181, 6.056, 23.508], [2.693, 9.999, 18.042], [1.998, 5.355, 15.691], [10.395, 7.831, 19.335], [5.448, 8.299, 16.113], [5.177, 2.564, 23.505], [6.855, 7.854, 14.765], [3.882, 6.103, 19.914], [1.234, 7.818, 23.146], [1.229, 0.817, 23.14], [1.428, 3.135, 16.28], [3.818, 9.564, 22.034], [7.624, 6.061, 23.567], [9.062, 2.569, 22.032], [9.25, 6.18, 19.837], [10.434, 9.576, 23.527], [3.813, 2.564, 22.028], [4.419, 2.544, 19.923], [8.842, 7.982, 17.994], [3.816, 8.28, 17.667], [3.149, 2.629, 17.127], [10.274, 4.664, 15.458], [6.474, 4.313, 23.134], [5.079, 7.712, 19.363], [9.071, 9.569, 22.046], [2.703, 7.816, 21.751], [2.257, 7.179, 16.268], [9.431, 0.736, 17.838], [3.771, 4.233, 17.97], [1.089, 4.346, 15.805], [9.326, 4.909, 16.396], [0.913, 8.113, 15.04], [7.478, 1.882, 16.388], [1.079, 4.934, 19.515], [3.208, 4.024, 12.073], [6.748, 10.064, 16.554], [9.373, 4.328, 17.669], [2.047, 9.842, 16.068], [1.191, 6.988, 18.067], [6.363, 9.328, 19.355], [5.249, 2.287, 14.698], [1.891, 4.353, 11.901], [5.667, 2.957, 13.548], [4.274, 2.748, 15.496], [1.335, 9.432, 14.93], [9.229, 7.493, 14.946], [6.701, 0.86, 15.975]]}, "structure_after_r2SCAN": {"cell_angstrom": [10.5, 10.5, 29.0], "elements": "O Si O O O O O O Si Si O O O Si O O O Si O O Si O O O Si Si O Si Si Si Si O O O O O O Si Si O Si O Si O O O O O Si Si O O O Si O O O Si O O Si O Si O O Si Si O O O O O Hf O O O Hf O O O O O O O O O Hf O Hf O O O O O O O Hf O O O O O Hf O Hf O O O Hf O Hf Hf Hf O O O Hf O Hf Hf O O O Hf Hf O Hf O Hf O O Hf O O O Hf O Hf Hf Hf O Hf O O B B O O Ag B O O O O O B O O O B Ag B", "tags": "110000110001111101010001101100011000100010010101110001001001010101101000212111222211222212122122111221111212222212121111211221222122111112122111111111111111111111", "positions_angstrom": [[9.752, 4.128, 12.283], [0.685, 1.276, 9.536], [7.84, 9.416, 5.899], [8.157, 5.403, 7.688], [1.144, 0.239, 6.146], [3.814, 4.537, 5.886], [7.263, 8.518, 10.131], [6.892, 0.766, 9.857], [5.002, 1.686, 6.421], [2.759, 5.348, 6.849], [5.724, 2.92, 5.676], [5.488, 0.95, 12.188], [4.907, 9.593, 10.531], [4.588, 10.146, 12.037], [7.115, 4.699, 11.835], [5.995, 6.898, 12.445], [7.448, 3.324, 9.197], [8.675, 5.115, 11.562], [1.737, 1.59, 8.268], [3.092, 10.536, 12.428], [8.158, 5.497, 6.061], [0.932, 2.723, 5.948], [3.029, 6.828, 6.268], [9.167, 5.068, 10.022], [8.436, 8.181, 11.219], [9.995, 9.21, 8.951], [9.789, 8.661, 10.469], [0.598, 3.34, 11.772], [6.322, 9.556, 6.465], [4.019, 7.942, 6.883], [8.679, 4.283, 8.739], [5.51, 5.792, 10.115], [8.762, 6.712, 11.844], [1.177, 5.092, 6.748], [6.14, 9.698, 8.083], [0.122, 8.522, 5.903], [0.993, 2.077, 12.722], [4.744, 5.787, 8.745], [5.435, 4.437, 6.13], [9.903, 0.354, 9.001], [5.69, 5.53, 11.688], [5.652, 0.36, 5.805], [0.051, 3.935, 6.526], [4.192, 5.016, 12.098], [9.838, 3.474, 7.92], [5.442, 2.874, 10.524], [8.956, 8.503, 7.939], [1.238, 0.366, 10.797], [1.56, 0.576, 12.4], [6.307, 2.193, 9.318], [4.578, 7.365, 8.32], [5.369, 8.294, 6.051], [9.338, 4.465, 5.572], [6.478, 8.217, 13.208], [8.583, 6.984, 5.661], [2.973, 9.179, 6.792], [0.34, 2.698, 10.28], [1.333, 9.26, 6.75], [5.412, 1.902, 7.967], [3.458, 2.77, 12.026], [9.041, 8.372, 6.317], [5.166, 9.168, 13.183], [1.845, 1.586, 6.648], [7.813, 8.914, 12.546], [5.596, 4.886, 7.692], [5.065, 2.47, 12.049], [6.3, 9.748, 9.67], [3.397, 1.702, 6.239], [0.945, 10.24, 13.664], [3.217, 5.222, 8.432], [0.969, 8.95, 8.306], [6.674, 5.241, 5.431], [6.326, 8.172, 22.988], [9.241, 2.785, 19.675], [10.282, 6.433, 23.362], [3.728, 9.981, 19.712], [7.824, 10.132, 18.143], [6.707, 4.388, 18.297], [2.224, 9.929, 23.409], [5.028, 9.921, 23.358], [2.542, 4.674, 21.585], [10.323, 4.685, 21.398], [6.908, 1.546, 18.802], [3.833, 7.658, 15.157], [2.224, 6.424, 23.403], [7.798, 1.175, 21.597], [6.324, 1.172, 22.985], [7.47, 9.926, 23.415], [4.941, 4.806, 19.28], [10.329, 1.176, 21.402], [5.503, 1.254, 14.935], [10.274, 2.936, 23.352], [2.548, 1.174, 21.594], [8.117, 6.029, 16.13], [5.079, 8.166, 21.4], [7.801, 8.179, 21.604], [5.094, 1.07, 19.339], [6.263, 6.502, 19.589], [0.995, 9.842, 19.066], [5.072, 4.671, 21.392], [2.218, 2.928, 23.404], [4.056, 1.162, 17.569], [8.11, 2.906, 17.916], [9.101, 9.999, 19.781], [7.702, 6.308, 18.182], [10.331, 8.19, 21.409], [1.654, 1.727, 18.292], [7.795, 4.68, 21.592], [3.662, 6.423, 21.875], [7.465, 2.926, 23.403], [8.913, 6.429, 21.888], [1.074, 4.678, 22.982], [-0.035, 1.184, 19.28], [5.077, 1.168, 21.397], [6.082, 7.578, 17.428], [5.027, 6.417, 23.354], [2.546, 10.302, 17.913], [1.846, 5.607, 15.612], [10.251, 8.175, 19.19], [5.309, 8.594, 15.963], [5.023, 2.924, 23.351], [6.788, 8.001, 14.756], [3.744, 6.46, 19.757], [1.08, 8.179, 22.992], [1.075, 1.178, 22.986], [1.224, 3.389, 16.134], [3.664, 9.925, 21.88], [7.47, 6.422, 23.413], [8.908, 2.929, 21.878], [9.099, 6.53, 19.689], [10.28, 9.937, 23.373], [3.659, 2.925, 21.874], [4.253, 2.897, 19.764], [8.727, 8.317, 17.827], [3.705, 8.603, 17.535], [2.962, 2.955, 17.002], [10.109, 4.97, 15.316], [6.32, 4.673, 22.98], [4.951, 8.057, 19.226], [8.917, 9.929, 21.892], [2.549, 8.177, 21.597], [2.165, 7.415, 16.197], [9.255, 1.058, 17.679], [3.602, 4.571, 17.814], [0.915, 4.619, 15.677], [9.163, 5.186, 16.265], [0.792, 8.245, 14.937], [7.271, 2.187, 16.213], [0.814, 5.187, 19.301], [3.152, 4.106, 11.986], [6.62, 10.348, 16.408], [9.259, 4.626, 17.545], [1.897, 9.996, 15.96], [1.062, 7.303, 17.971], [6.213, 9.688, 19.241], [5.037, 2.529, 14.606], [1.834, 4.434, 11.816], [5.556, 3.124, 13.455], [4.061, 3.065, 15.346], [1.207, 9.557, 14.827], [9.134, 7.741, 14.925], [6.506, 1.139, 15.847]]}, "run_times": ["melt and quench of 2 cells with the learned potential PET-MAD, 64 runs (162 atoms): 2,825 to 5,617 s each on 4 vCPUs (AMD EPYC, Intel Xeon).", "r²SCAN relaxation, 127 runs (162 atoms): 125 to 1,172 s each on 16 vCPUs (AMD EPYC, Intel Xeon).", "HSE06 single point, 4 runs (162 atoms): 470 to 717 s each on 16 vCPUs (AMD EPYC, Intel Xeon)."]}